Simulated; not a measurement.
{"material": "amorphous SiO₂/largely crystalline HfO₂ with an oxide layer of 75% Be and 25% Mg", "family": "dipole layers between amorphous silica and largely crystalline hafnia", "design": {"dopant": "Be", "codopant": "Mg", "share": 25}, "added_cations_1e14_per_cm2": {"Be": 5.44, "Mg": 1.81}, "method": "Learned potentials made this structure. NEP89 quenched the two films, and PET-MAD relaxed them, and then, with every mass set to 25 u, melted the middle of the stack at 5000 K, held it at 3200 K for 4.5 ps, cooled it to 1400 K in 9 ps and then to 100 K, and relaxed it. r²SCAN at 500 eV (PAW, Γ point, dipole correction) then relaxed it for up to 12 steps, towards 0.12 eV/Å. Atoms tagged 0 stayed where the potentials put them, and those tagged 2 moved as one body. The undoped stacks' and crystalline oxides' values were calculated beforehand in the DFT code, with the same PAW files. A threshold shift is the vacuum step of a blank, which is the same stack with a layer of HfO₂, less this stack's.", "check_against_measurements": "This method missed its check: for six elements, differences between mean shifts were 0.32 V off, where 0.25 was allowed and predicting no change gives 0.44. That supports a large change's direction, and not its size. The other quantities are unchecked. No measured shift was compared for Be.", "limits": "There is no silicon channel, gate metal or fixed charge, and the layer was put at the interface by hand. The potentials have no explicit long-range electrostatics. PET-MAD's energies favour large dipoles more than r²SCAN's do, so it probably exaggerates differences between layers. The slab's free faces can set its gap. The melt's height is fixed by an assumed volume for each oxide, which the added thickness mostly repeats.", "note": "This is one small glass. Its step scatters from glass to glass by 0.6 to 1.2 V, depending on the layer, so only the mean of many is a prediction. A state's shares are as the DFT code divides it among the atoms, and another division would give other shares.", "zero_of_the_shifts": "The blank only adds HfO₂ to HfO₂, which should shift nothing, yet its vacuum step lies 0.26 ± 0.05 V from that of the stack with no layer, for an unknown cause. So the zero of these shifts is unsure by about that much, and those from the blank were mostly more negative than the measured ones.", "threshold_shift_of_all_cells_V": {"mean": 0.016, "standard_error": 0.08, "cells": 127, "mean_from_the_stack_with_no_layer": 0.277}, "r2SCAN": {"vacuum_step_hafnia_less_silica_eV": -0.897, "slab_gap_eV": 4.19, "highest_filled_state_shares": {"Si": 0.01, "O": 0.94, "Hf": 0.02, "Be": 0.03, "Mg": 0.0}, "lowest_empty_state_shares": {"Si": 0.0, "O": 0.4, "Hf": 0.6, "Be": 0.0, "Mg": 0.0}, "threshold_shift_V": -0.508, "largest_force_left_eV_per_angstrom": 0.049, "dopants": {"Be": {"effective_coordination_number": 3.52, "oxygen_bond_angstrom": 1.619, "share_of_its_oxygens_on_Si": 0.38, "share_of_its_oxygens_on_Hf": 0.69}, "Mg": {"effective_coordination_number": 3.54, "oxygen_bond_angstrom": 1.956, "share_of_its_oxygens_on_Si": 0.57, "share_of_its_oxygens_on_Hf": 0.43}}, "Si_O_Si_bridges": 43, "oxygens_on_one_Si": 10, "O_O_bonds": 0}, "structure_from_the_learned_potentials": {"cell_angstrom": [10.5, 10.5, 27.0], "elements": "Si O Si O O Si Si O Si O O O O Si O Si O O O O Si O Si O O Si Si Si O O O O Si O O Si O O O Si O O O Si O Si O O O O O O O Si Si O O O O O O O Si Si Si O Si O O Si O O O Hf O O O Hf Hf O Hf O O O O O O O O O O Hf O O O Hf O O O Hf O O O O O Hf O O O Hf O Hf O Hf Hf O Hf O O O O O Hf Hf O Hf Hf O O O Hf O Hf Hf O O Hf O O O Hf O Hf Hf Be O Be O O O O Be O Mg Be Mg O Be Be O", "tags": "0000110001101111111110100001111010101101010011010100110011100000000011001221112122121221222111111121221122212212212212111222111122122112212221111111111111111111", "positions_angstrom": [[4.75, 7.036, 8.364], [2.42, 5.132, 5.618], [0.911, 1.338, 5.883], [9.968, 1.146, 5.114], [7.99, 0.262, 11.722], [7.321, 5.665, 9.038], [4.015, 5.354, 5.996], [6.361, 6.863, 8.574], [9.177, 10.267, 5.547], [10.312, 8.252, 9.615], [5.21, 0.608, 12.143], [8.077, 5.046, 7.717], [0.4, 2.307, 12.006], [4.186, 0.713, 10.875], [6.258, 4.973, 10.095], [0.228, 8.302, 11.186], [2.758, 4.345, 10.264], [9.556, 7.397, 11.947], [4.616, 0.879, 9.325], [2.221, 8.754, 8.931], [1.551, 4.592, 9.178], [4.184, 5.686, 7.605], [2.96, 8.403, 10.32], [8.884, 2.545, 7.829], [4.571, 6.675, 5.208], [6.017, 2.934, 5.971], [1.333, 4.062, 6.212], [5.988, 9.22, 14.817], [1.79, 7.784, 11.298], [9.81, 4.791, 11.959], [3.021, 7.833, 14.522], [9.097, 10.41, 7.187], [10.079, 3.366, 11.206], [2.568, 8.235, 5.227], [3.363, 9.812, 10.997], [8.727, 3.839, 6.856], [0.064, 9.732, 11.915], [7.07, 1.167, 9.433], [7.56, 3.459, 5.766], [8.818, 5.958, 11.554], [10.188, 4.301, 6.219], [4.908, 3.866, 11.828], [1.618, 2.688, 5.377], [0.97, 7.788, 8.58], [1.306, 6.2, 8.862], [8.305, 1.245, 10.471], [4.386, 8.223, 7.304], [8.561, 2.785, 10.894], [6.209, 0.022, 7.223], [9.628, 0.763, 9.628], [0.701, 8.116, 7.045], [10.209, 9.089, 5.027], [0.239, 3.863, 9.78], [3.306, 3.564, 11.608], [6.171, 10.5, 5.593], [0.667, 1.459, 7.483], [8.548, 6.119, 9.979], [3.151, 1.908, 11.308], [4.151, 7.392, 9.854], [5.818, 1.536, 5.132], [7.659, 10.104, 5.017], [1.819, 3.884, 7.734], [4.148, 8.184, 5.681], [5.887, 1.155, 8.333], [1.2, 8.951, 5.741], [4.926, 4.071, 5.579], [9.696, 1.158, 8.073], [5.078, 9.391, 5.092], [8.536, 7.535, 14.379], [5.78, 5.25, 11.654], [1.77, 10.483, 5.753], [5.759, 2.565, 7.542], [3.873, 5.53, 14.925], [4.539, 2.482, 21.558], [0.539, 9.485, 19.97], [10.348, 7.958, 16.893], [9.159, 5.804, 17.02], [5.885, 9.517, 17.883], [7.205, 7.732, 20.456], [1.96, 9.707, 16.085], [4.542, 5.98, 21.557], [3.396, 0.732, 21.98], [1.883, 0.808, 18.208], [5.838, 7.73, 21.928], [6.676, 2.053, 15.922], [0.541, 5.984, 19.97], [5.79, 9.484, 19.972], [6.64, 5.274, 15.598], [0.586, 4.232, 21.925], [8.315, 2.482, 20.167], [8.318, 5.982, 20.165], [10.258, 6.9, 15.144], [6.995, 7.81, 18.291], [0.461, 5.206, 14.374], [6.986, 4.149, 18.338], [2.14, 4.341, 14.843], [2.527, 0.101, 13.767], [4.576, 0.91, 17.471], [8.646, 4.232, 21.978], [0.441, 6.074, 17.923], [5.787, 2.483, 19.971], [3.398, 7.733, 21.979], [2.528, 3.922, 12.95], [1.872, 7.657, 18.346], [0.536, 2.481, 19.967], [9.791, 2.481, 21.555], [3.395, 4.232, 21.983], [4.757, 3.524, 16.453], [5.837, 4.231, 21.927], [9.794, 9.481, 21.558], [7.101, 0.796, 18.266], [9.79, 5.981, 21.555], [0.589, 0.733, 21.927], [0.56, 2.375, 17.734], [1.954, 4.232, 20.454], [3.068, 9.483, 20.168], [8.396, 0.99, 16.391], [5.79, 5.981, 19.97], [7.363, 5.638, 12.306], [9.884, 0.321, 17.617], [1.236, 4.211, 18.31], [8.648, 0.734, 21.982], [4.541, 9.482, 21.557], [7.204, 0.732, 20.457], [4.915, 6.089, 17.192], [0.835, 9.472, 17.751], [7.079, 5.914, 17.424], [0.443, 8.543, 14.215], [3.065, 2.483, 20.169], [3.068, 5.981, 20.168], [5.861, 2.48, 17.801], [5.838, 0.734, 21.929], [1.954, 0.731, 20.453], [3.417, 7.189, 16.466], [4.14, 1.982, 14.528], [8.316, 9.482, 20.174], [1.956, 7.732, 20.454], [4.24, 8.778, 17.289], [8.647, 7.729, 21.982], [0.588, 7.733, 21.926], [7.204, 4.232, 20.454], [1.841, 2.556, 16.048], [9.149, 9.349, 13.477], [3.125, 0.873, 16.068], [4.084, 0.602, 13.698], [1.695, 5.977, 16.355], [6.628, 0.038, 12.39], [6.921, 9.498, 13.484], [5.533, 7.671, 14.764], [9.399, 2.655, 16.761], [4.72, 10.188, 14.817], [2.045, 9.132, 14.483], [9.164, 0.32, 14.684], [6.905, 6.449, 14.103], [4.216, 6.889, 13.927], [1.39, 0.763, 12.333], [5.017, 6.36, 12.543], [5.044, 5.038, 15.978], [5.31, 2.565, 15.318], [6.922, 9.625, 16.106]]}, "structure_after_r2SCAN": {"cell_angstrom": [10.5, 10.5, 27.0], "elements": "Si O Si O O Si Si O Si O O O O Si O Si O O O O Si O Si O O Si Si Si O O O O Si O O Si O O O Si O O O Si O Si O O O O O O O Si Si O O O O O O O Si Si Si O Si O O Si O O O Hf O O O Hf Hf O Hf O O O O O O O O O O Hf O O O Hf O O O Hf O O O O O Hf O O O Hf O Hf O Hf Hf O Hf O O O O O Hf Hf O Hf Hf O O O Hf O Hf Hf O O Hf O O O Hf O Hf Hf Be O Be O O O O Be O Mg Be Mg O Be Be O", "tags": "0000110001101111111110100001111010101101010011010100110011100000000011001221112122121221222111111121221122212212212212111222111122122112212221111111111111111111", "positions_angstrom": [[4.75, 7.036, 8.364], [2.42, 5.132, 5.618], [0.911, 1.338, 5.883], [9.968, 1.146, 5.114], [8.025, 0.283, 11.697], [7.341, 5.677, 9.029], [4.015, 5.354, 5.996], [6.361, 6.863, 8.574], [9.177, 10.267, 5.547], [10.319, 8.271, 9.607], [5.265, 0.556, 12.107], [8.077, 5.046, 7.717], [0.434, 2.307, 12.006], [4.216, 0.688, 10.866], [6.3, 4.957, 10.073], [0.25, 8.307, 11.174], [2.8, 4.346, 10.242], [9.586, 7.396, 11.93], [4.623, 0.847, 9.308], [2.23, 8.746, 8.92], [1.573, 4.594, 9.179], [4.184, 5.686, 7.605], [2.967, 8.394, 10.31], [8.884, 2.545, 7.829], [4.571, 6.675, 5.208], [6.017, 2.934, 5.971], [1.333, 4.062, 6.212], [6.112, 9.192, 14.772], [1.799, 7.76, 11.273], [9.86, 4.801, 11.942], [3.144, 7.806, 14.429], [9.097, 10.41, 7.187], [10.114, 3.364, 11.206], [2.568, 8.235, 5.227], [3.382, 9.797, 10.973], [8.727, 3.839, 6.856], [0.11, 9.735, 11.902], [7.077, 1.194, 9.423], [7.56, 3.459, 5.766], [8.86, 5.956, 11.531], [10.188, 4.301, 6.219], [4.968, 3.852, 11.794], [1.618, 2.688, 5.377], [0.97, 7.788, 8.58], [1.308, 6.199, 8.857], [8.318, 1.267, 10.459], [4.386, 8.223, 7.304], [8.593, 2.805, 10.88], [6.209, 0.022, 7.223], [9.637, 0.77, 9.622], [0.701, 8.116, 7.045], [10.209, 9.089, 5.027], [0.27, 3.858, 9.779], [3.364, 3.558, 11.577], [6.171, 10.5, 5.593], [0.667, 1.459, 7.483], [8.572, 6.138, 9.962], [3.211, 1.908, 11.289], [4.155, 7.382, 9.849], [5.818, 1.536, 5.132], [7.659, 10.104, 5.017], [1.819, 3.884, 7.734], [4.148, 8.184, 5.681], [5.887, 1.155, 8.333], [1.2, 8.951, 5.741], [4.926, 4.071, 5.579], [9.696, 1.158, 8.073], [5.078, 9.391, 5.092], [8.648, 7.498, 14.379], [5.833, 5.235, 11.628], [1.77, 10.483, 5.753], [5.759, 2.565, 7.542], [4.066, 5.504, 14.869], [4.874, 2.493, 21.468], [0.874, 9.496, 19.88], [10.57, 7.971, 16.88], [9.398, 5.829, 16.929], [6.158, 9.534, 17.801], [7.54, 7.743, 20.365], [2.195, 9.676, 16.024], [4.877, 5.991, 21.467], [3.731, 0.743, 21.89], [2.186, 0.812, 18.101], [6.173, 7.741, 21.838], [6.903, 2.069, 15.833], [0.876, 5.995, 19.879], [6.125, 9.495, 19.881], [6.824, 5.253, 15.55], [0.921, 4.242, 21.834], [8.65, 2.493, 20.076], [8.653, 5.993, 20.074], [10.376, 6.867, 15.13], [7.282, 7.822, 18.203], [0.604, 5.195, 14.346], [7.282, 4.148, 18.254], [2.293, 4.358, 14.824], [2.656, 0.089, 13.699], [4.865, 0.902, 17.44], [8.981, 4.243, 21.887], [0.7, 6.088, 17.855], [6.122, 2.494, 19.881], [3.732, 7.744, 21.889], [2.609, 3.914, 12.926], [2.167, 7.659, 18.248], [0.871, 2.492, 19.877], [10.126, 2.492, 21.464], [3.73, 4.244, 21.892], [4.975, 3.514, 16.424], [6.172, 4.242, 21.837], [10.129, 9.492, 21.468], [7.41, 0.822, 18.163], [10.125, 5.992, 21.465], [0.924, 0.744, 21.837], [0.826, 2.386, 17.652], [2.289, 4.243, 20.364], [3.402, 9.494, 20.077], [8.656, 1.078, 16.324], [6.125, 5.992, 19.88], [7.411, 5.615, 12.277], [10.164, 0.379, 17.53], [1.509, 4.224, 18.218], [8.983, 0.745, 21.892], [4.876, 9.493, 21.466], [7.539, 0.743, 20.366], [5.117, 6.092, 17.143], [1.068, 9.478, 17.684], [7.287, 5.92, 17.357], [0.549, 8.54, 14.198], [3.4, 2.494, 20.079], [3.403, 5.992, 20.078], [6.124, 2.497, 17.73], [6.172, 0.745, 21.839], [2.289, 0.742, 20.362], [3.644, 7.224, 16.39], [4.339, 1.96, 14.498], [8.651, 9.493, 20.084], [2.291, 7.743, 20.363], [4.509, 8.794, 17.219], [8.982, 7.74, 21.891], [0.923, 7.744, 21.836], [7.538, 4.243, 20.363], [2.065, 2.552, 15.983], [9.248, 9.32, 13.482], [3.37, 0.842, 16.073], [4.2, 0.587, 13.66], [1.915, 5.988, 16.273], [6.69, -0.013, 12.348], [7.01, 9.425, 13.412], [5.639, 7.643, 14.762], [9.674, 2.717, 16.66], [4.848, 10.161, 14.778], [2.19, 9.119, 14.421], [9.335, 0.342, 14.615], [7.015, 6.442, 14.074], [4.314, 6.849, 13.863], [1.429, 0.773, 12.363], [5.072, 6.374, 12.472], [5.232, 5.03, 15.94], [5.512, 2.562, 15.266], [7.111, 9.606, 16.001]]}, "run_times": ["melt and quench of 2 cells with the learned potential PET-MAD, 64 runs (160 atoms): 1,995 to 9,053 s each on 4 vCPUs (AMD EPYC, Intel Xeon).", "r²SCAN relaxation, 128 runs (160 atoms): 138 to 1,126 s each on 16 vCPUs (AMD EPYC, Intel Xeon).", "HSE06 single point, 4 runs (160 atoms): 583 to 738 s each on 16 vCPUs (Intel Xeon)."]}